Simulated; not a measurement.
{"subject": "Diffusion of one Fe adatom at an A step (with a square microfacet) of Co(0001)", "series": ["Adatoms at an A step (with a square microfacet) of Co(0001), in which the adatom changes", "Fe adatoms at an A step (with a square microfacet) of metals' close-packed faces, in which the substrate's metal changes"], "substrate": "The cell has Co₁₀₈ and one adatom, in 7.55 × 17.90 Å at 90°, and is 24.5 Å high. It was cut from the hcp crystal (a = 2.516 Å in RPBE, and r²SCAN+rVV10's c/a of 1.626), with close-packed rows along x, and its lowest 54 atoms are held. The slab is the vicinal (1 0 -1 8) face, whose straight steps have no kinks and lie only four or five rows apart. In RPBE the slab's moments of over 0.3 μB are all parallel. The clean slab was relaxed in each semilocal method, also from one random shake, which found nothing lower by over 0.02 eV. No other reconstruction was tried, whatever the real face does.", "method": {"RPBE": "Plane-wave PAW in the DFT code, with a cutoff of 420 eV (the middle of a smooth one), 4 × 2 k-points shifted off Γ, Gaussian smearing of 0.15 eV extrapolated to zero, and a dipole correction. Spin is collinear, with a free moment. Each site and saddle is converged to 0.03 eV/Å on DFT's own forces, and each saddle's DFT curvature along its path is negative or nearly zero, unless a doubt says otherwise. Forces had an SCF tolerance of 1e-6 eV an atom, which is looser than the default. Each energy had the default, and the program's search for lower electronic states. In a magnetic slab that search keeps the order of the slab's moments.", "r²SCAN+rVV10": "Converged in the same way at its own lattice constant (-2.1%), with a cutoff of 510 eV. RPBE's points didn't give its barriers, so it had a search of its own, from those paths.", "search": "The learned potential PET-OMat-S v1.0.0, corrected to this case's 34 RPBE points, proposed the structures. From 16 unlike places it found 6 sites and traced 5 paths between sites, and 3 exchanges with one surface atom, of which DFT followed the lowest if it came within about 0.6 eV of the hops. Every energy here is DFT's, but which sites a saddle joins, and the stability of each point in other directions, rest on that corrected potential.", "left_out": "The energies have no zero-point or thermal part, and no spin–orbit coupling. The cell is neutral, and the surface has no defects but those named."}, "known_errors": ["Against 5 measured barriers along steps, r²SCAN+rVV10's median error is 35% (0.27 eV), and against 10 measured Ehrlich–Schwoebel barriers it is 0.15 eV (120% of their mean size), with 0.68 eV the worst. PBEsol's are 39% and 136%, and RPBE's 30% and 98%. Always guessing the median measured value would err by 18% and 0.05 eV (44%), so both miss our marks. It was noticed afterwards that one measured descent probably counts from a trap at the step's brink. Counted so, r²SCAN+rVV10's median error falls to 0.10 eV (85%), which still misses. Real steps have kinks, at which descent can be easier. On flat faces, mostly of metals, r²SCAN+rVV10's barriers have a median error of 26% against 87 measurements, which misses our mark of 20%.", "Against 26 measured adsorption energies of metal atoms, nearly all on metals, r²SCAN+rVV10's median error is 26% (0.53 eV; always guessing the measured median gives 15%), and it binds too strongly in 21. That misses our mark of 10%.", "A harder search from other starts, begun on another potential, was made for 7 random cases of this sort (1 slower one had not ended, and may do worse). It changed none of 27 barriers by over 0.03 eV, and 1 more had a value in only one of the searches. Rearranged structures are only met by chance, and it met one over 0.1 eV below the usual search's lowest in none of those cases.", "In 4 random cases at steps, one more layer with a finer k-mesh and more vacuum changed barriers by a mean of 0.02 eV (4% of their mean size) and at most 0.05 eV, and adsorption energies by a mean of 0.01 eV (1% or less of their mean size) and at most 0.01 eV. It changed one case's Ehrlich–Schwoebel barriers by more, from +0.09 to -0.06 eV by a hop, and from -0.07 to -0.16 by exchange. Wider terraces weren't tried. "], "meanings": "An adsorption energy is from the clean slab and the free atom, and is negative where the atom binds. The terrace's hop runs along the step, between the first and second rows behind the edge's own. A barrier for descending counts from the lowest site at the brink, or from the terrace's if the brink has none. An Ehrlich–Schwoebel barrier is the descent's saddle less that of the terrace's hop. In an exchange the adatom takes the place of an atom of the edge, and pushes it out to the step's foot. Exchange on the terrace and along the foot isn't covered, though on some (100) faces it is the terrace's easier move.", "energies_eV": {"barrier for hopping on the terrace": {"RPBE": 0.113, "r²SCAN+rVV10": 0.07}, "barrier for hopping along the step's foot": {"RPBE": 0.265, "r²SCAN+rVV10": 0.145}, "barrier for descending by a hop": {"RPBE": 0.688, "r²SCAN+rVV10": 1.133}, "Ehrlich–Schwoebel barrier, by a hop": {"RPBE": 0.741, "r²SCAN+rVV10": 1.063}, "barrier for descending by exchange": {"RPBE": 0.401, "r²SCAN+rVV10": 0.502}, "Ehrlich–Schwoebel barrier, by exchange": {"RPBE": 0.455, "r²SCAN+rVV10": 0.432}, "energy at the step's foot, from the terrace": {"RPBE": -0.567, "r²SCAN+rVV10": -0.512}, "adsorption energy at the step's foot": {"RPBE": -4.043, "r²SCAN+rVV10": -4.647}}, "rates_per_second": {"about": "At 25, 100, 250 and 400 °C, for crossing one copy of that saddle from the site that its barrier counts from, by transition-state theory with no tunnelling or recrossing. Every method takes RPBE's prefactors, which treat the adatom alone, on a held slab, as a quantum harmonic oscillator. The prefactors haven't been checked against measurements, and an error of 0.1 eV in a barrier changes a rate 49-fold at 25 °C and 5.6-fold at 400 °C.", "hopping on the terrace": {"prefactor": "2.4e12, 2.4e12, 2.3e12, 2.3e12 (from vibrations of 3.0, 3.2 and 6.8 THz at the site, and 4.1 and 6.8 THz across the saddle)", "RPBE": "2.9e10, 7.0e10, 1.9e11, 3.3e11", "r²SCAN+rVV10": "1.5e11, 2.7e11, 5.0e11, 7.0e11"}, "hopping along the step's foot": {"prefactor": "2.6e12, 2.6e12, 2.6e12, 2.6e12 (from vibrations of 3.0, 3.4 and 5.9 THz at the site, and 3.7 and 6.4 THz across the saddle)", "note": "The barrier is under 3 kT from 400 °C in r²SCAN+rVV10. The motion is then no longer by separate hops, and the rate is only a scale.", "RPBE": "8.5e7, 6.8e8, 7.2e9, 2.7e10", "r²SCAN+rVV10": "9.1e9, 2.8e10, 1.0e11, 2.1e11"}, "descending by a hop": {"prefactor": "2.3e12, 2.3e12, 2.3e12, 2.3e12 (from vibrations of 2.5, 3.1 and 6.6 THz at the site, and 3.6 and 6.3 THz across the saddle)", "RPBE": "5.4e0, 1.2e3, 5.4e5, 1.6e7", "r²SCAN+rVV10": "1.6e-7, 1.2e-3, 2.8e1, 7.6e3"}, "descending by exchange": {"prefactor": "2.4e12, 2.4e12, 2.3e12, 2.3e12 (assumed to be that for hopping on the terrace, so these rates may be tenfold off or more)", "RPBE": "3.9e5, 9.0e6, 3.2e8, 2.3e9", "r²SCAN+rVV10": "7.7e3, 3.9e5, 3.4e7, 4.1e8"}}, "sites_and_saddles_in_RPBE": {"terrace site": {"nearest_neighbours_A": "1 Co at 2.31, 2 Co at 2.32", "distance_beyond_the_edge's_row_A": -2.87, "height_over_the_edge's_row_A": 1.85, "most_displaced_atom_of_the_slab": "Co, by 0.05 Å", "adatom's_Bader_charge_e": 0.24, "adatom's_Hirshfeld_moment_muB_along_the_top_layer's": 3.26, "change_in_the_work_function_eV": -0.28, "atoms_around_the_adatom_A": "Fe 0.00 0.00 0.00; Co 0.01 -1.05 -2.06; Co -1.28 1.14 -1.56; Co 1.29 1.14 -1.56; Co -2.50 -0.99 -2.03; Co 2.51 -0.99 -2.03; Co 0.01 3.19 -1.13; Co 0.01 0.86 -3.66"}, "saddle on the terrace": {"energy_over_the_terrace_site_eV": 0.113, "nearest_neighbours_A": "1 Co at 2.25, 1 Co at 2.26, 1 Co at 2.63", "distance_beyond_the_edge's_row_A": -3.25, "height_over_the_edge's_row_A": 1.84, "most_displaced_atom_of_the_slab": "Co, by 0.11 Å", "adatom's_Bader_charge_e": 0.23, "adatom's_Hirshfeld_moment_muB_along_the_top_layer's": 3.25, "change_in_the_work_function_eV": -0.28, "adatom's_rough_share_of_the_motion_along_the_path": 0.94, "atoms_around_the_adatom_A": "Fe 0.00 0.00 0.00; Co -0.56 1.58 -1.51; Co 0.78 -0.68 -2.01; Co -1.74 -0.62 -1.87; Co 1.95 1.44 -1.42; Co -3.05 1.48 -1.49; Co -0.51 -2.76 -2.44; Co 0.73 3.60 -1.06; Co 0.74 1.23 -3.57; Co 3.27 -0.63 -1.96; Co -0.53 -0.89 -4.05; Co -1.78 1.22 -3.59; Co -1.80 3.63 -1.06"}, "site at the brink": {"energy_over_the_terrace_site_eV": 0.166, "nearest_neighbours_A": "2 Co at 2.31, 1 Co at 2.38", "distance_beyond_the_edge's_row_A": -1.49, "height_over_the_edge's_row_A": 1.86, "most_displaced_atom_of_the_slab": "Co, by 0.05 Å", "adatom's_Bader_charge_e": 0.21, "adatom's_Hirshfeld_moment_muB_along_the_top_layer's": 3.27, "change_in_the_work_function_eV": -0.29, "atoms_around_the_adatom_A": "Fe 0.00 0.00 0.00; Co 1.29 -0.24 -1.90; Co -1.30 -0.24 -1.90; Co 0.00 1.90 -1.44; Co 0.00 -2.33 -2.34; Co 2.51 1.86 -1.44; Co -2.51 1.86 -1.44; Co 0.00 -0.48 -3.99; Co -1.26 1.65 -3.51; Co 1.26 1.65 -3.51; Co -2.52 -2.33 -2.39; Co 2.52 -2.33 -2.39"}, "saddle of the descent by a hop": {"energy_over_the_terrace_site_eV": 0.854, "nearest_neighbours_A": "2 Co at 2.24", "distance_beyond_the_edge's_row_A": 0.87, "height_over_the_edge's_row_A": 1.58, "most_displaced_atom_of_the_slab": "Co, by 0.08 Å", "adatom's_Bader_charge_e": 0.2, "adatom's_Hirshfeld_moment_muB_along_the_top_layer's": 3.38, "change_in_the_work_function_eV": -0.25, "adatom's_rough_share_of_the_motion_along_the_path": 0.94, "atoms_around_the_adatom_A": "Fe 0.00 0.00 0.00; Co 1.30 -0.55 -1.74; Co -1.30 -0.55 -1.74; Co 0.00 -2.61 -2.13; Co -1.26 1.42 -3.21; Co 1.26 1.42 -3.21; Co 0.00 -0.72 -3.79; Co -3.77 -0.43 -1.74"}, "saddle of the descent by exchange": {"energy_over_the_terrace_site_eV": 0.567, "nearest_neighbours_A": "1 Co at 2.24, 1 Co at 2.31, 1 Co at 2.39, 1 Co at 2.67", "distance_beyond_the_edge's_row_A": -0.69, "height_over_the_edge's_row_A": 1.29, "most_displaced_atom_of_the_slab": "Co, by 1.10 Å, with its neighbours 1 Co at 2.22, 1 Fe at 2.24, 1 Co at 2.39, 1 Co at 2.60 Å", "adatom's_Bader_charge_e": 0.16, "adatom's_Hirshfeld_moment_muB_along_the_top_layer's": 3.14, "change_in_the_work_function_eV": -0.13, "adatom's_rough_share_of_the_motion_along_the_path": 0.3, "atoms_around_the_adatom_A": "Fe 0.00 0.00 0.00; Co -0.55 1.96 -0.93; Co 1.17 -1.27 -1.54; Co -1.39 -1.21 -1.52; Co 2.29 0.90 -1.03; Co -2.66 0.86 -1.04; Co 1.07 0.75 -3.03; Co -1.37 0.76 -3.08; Co -0.13 -3.28 -2.02; Co -0.14 -1.38 -3.62; Co 3.63 -1.17 -1.54; Co -0.06 2.97 -2.84"}, "site at the step's foot": {"energy_over_the_terrace_site_eV": -0.567, "nearest_neighbours_A": "2 Co at 2.36, 1 Co at 2.45, 1 Co at 2.50, 1 Co at 2.51", "distance_beyond_the_edge's_row_A": 2.17, "height_over_the_edge's_row_A": -0.05, "most_displaced_atom_of_the_slab": "Co, by 0.05 Å", "adatom's_Bader_charge_e": 0.23, "adatom's_Hirshfeld_moment_muB_along_the_top_layer's": 3.11, "change_in_the_work_function_eV": -0.1, "atoms_around_the_adatom_A": "Fe 0.00 0.00 0.00; Co -1.28 -0.23 -1.97; Co 1.30 -0.23 -1.96; Co 0.01 1.93 -1.51; Co -1.26 -2.12 -0.42; Co 1.27 -2.12 -0.42; Co 0.01 -2.35 -2.48; Co -2.50 1.89 -1.52; Co 2.51 1.89 -1.52; Co 0.01 0.93 -3.77"}, "saddle along the step's foot": {"energy_over_the_terrace_site_eV": -0.302, "nearest_neighbours_A": "1 Co at 2.25, 1 Co at 2.47, 2 Co at 2.49", "distance_beyond_the_edge's_row_A": 2.55, "height_over_the_edge's_row_A": -0.09, "most_displaced_atom_of_the_slab": "Co, by 0.18 Å", "adatom's_Bader_charge_e": 0.26, "adatom's_Hirshfeld_moment_muB_along_the_top_layer's": 3.17, "change_in_the_work_function_eV": -0.13, "adatom's_rough_share_of_the_motion_along_the_path": 0.92, "atoms_around_the_adatom_A": "Fe 0.00 0.00 0.00; Co 0.00 -0.62 -2.17; Co 0.00 -2.42 -0.50; Co 1.26 1.51 -1.52; Co -1.26 1.51 -1.52; Co 2.50 -0.58 -1.94; Co -2.50 -0.58 -1.94; Co 2.50 -2.49 -0.46; Co -2.50 -2.49 -0.46; Co 0.00 3.61 -1.10; Co 1.26 -2.73 -2.54; Co -1.26 -2.73 -2.54; Co 1.27 0.57 -3.84; Co -1.27 0.57 -3.84"}}, "clean_surface": {"work_function_eV": {"RPBE": 4.43, "r²SCAN+rVV10": 4.72}, "largest_Hirshfeld_moment_of_an_atom_muB": {"RPBE": 1.9, "r²SCAN+rVV10": 2.0}}, "free_atom": {"moment_muB": {"RPBE": 4.0, "r²SCAN+rVV10": 4.0}}, "run_times": ["r²SCAN+rVV10 relaxation of a bulk metal in the DFT code (2 atoms): 14 s on 8 vCPUs (AMD EPYC).", "r²SCAN+rVV10 relaxation of a clean slab (108 atoms): 966 s on 16 vCPUs (AMD EPYC).", "RPBE relaxation of a bulk metal in the DFT code (2 atoms): 13 s on 8 vCPUs (AMD EPYC).", "RPBE relaxation of a clean slab, 2 runs (108 atoms): 85 to 356 s each on 16 vCPUs (AMD EPYC).", "search for sites and paths on the learned potential PET-OMat-S v1.0.0 (109 atoms): 251 s on 8 vCPUs (AMD EPYC).", "RPBE single points that steer the search in the DFT code, 8 runs (109 atoms): 96 to 1,262 s each on 16 vCPUs (AMD EPYC, Intel Xeon).", "search for sites and paths on the learned potential PET-OMat-S v1.0.0, corrected to the DFT points so far, 10 runs (109 atoms): 141 to 486 s each on 8 vCPUs (AMD EPYC, Intel Xeon).", "RPBE points that settle a minimum, and its search for lower states, in the DFT code, 4 runs (109 atoms): 387 to 1,171 s each on 16 vCPUs (AMD EPYC, Intel Xeon).", "RPBE points that settle a saddle, and its search for lower states, in the DFT code, 4 runs (109 atoms): 501 to 962 s each on 16 vCPUs (AMD EPYC, Intel Xeon).", "RPBE single point of a clean slab, with the search for lower states, in the DFT code (108 atoms): 339 s on 16 vCPUs (AMD EPYC).", "RPBE states of a free atom in the DFT code (1 atoms): 76 s on 8 vCPUs (AMD EPYC).", "RPBE single points for the adatom's vibrations in the DFT code, 6 runs (109 atoms): 576 to 1,383 s each on 16 vCPUs (AMD EPYC, Intel Xeon).", "r²SCAN+rVV10 single point of a clean slab, with the search for lower states, in the DFT code (108 atoms): 1,022 s on 16 vCPUs (AMD EPYC).", "r²SCAN+rVV10 states of a free atom in the DFT code (1 atoms): 74 s on 8 vCPUs (AMD EPYC).", "r²SCAN+rVV10 points that settle a minimum, and its search for lower states, in the DFT code, 3 runs (109 atoms): 1,090 to 1,508 s each on 32 vCPUs (AMD EPYC, Intel Xeon).", "r²SCAN+rVV10 points that settle a saddle, and its search for lower states, in the DFT code, 4 runs (109 atoms): 892 to 1,566 s each on 32 vCPUs (AMD EPYC, Intel Xeon).", "r²SCAN+rVV10 single points that steer the search in the DFT code, 2 runs (109 atoms): 215 to 279 s each on 16 vCPUs (AMD EPYC).", "r²SCAN+rVV10 points that settle a saddle, and its search for lower states, in the DFT code (109 atoms): 115 s on one H100."]}